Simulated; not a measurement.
{"formula": "Mg2SiO4", "space_group": "P-3m1", "property": "point defect", "of": {"defect": "Li on Mg's site", "site": ["Mg", "3f", 0.5, 0, 0.5]}, "method": {"name": "HSE06 supercell at one k-point, with the atoms held where r²SCAN left them after a search in PBEsol, and corrected for its size", "program": "VASP 6.6.1, with our DFT code for the band gap and the permittivities, and pydefect 0.10.1 for the correction", "known_error": "Only two deep acceptors' levels were checked, which were 0.06 and 0.13 eV deeper than measured; it binds localised holes less deeply than our study in r²SCAN, by up to 2 eV in the widest gaps."}, "notes": ["Only the nearest neighbours are listed, so longer bonds may be left out.", "The remaining notes are on the crystal's structure and ground state.", "A real form can lie above another if it is made at high pressure or temperature. DFT can also misrank two forms, as r²SCAN puts rutile above anatase, and hcp Co above bcc.", "The gap in r²SCAN is typically 20 to 30% too narrow, by our tests."], "caution": "Some of these results are doubtful; see the notes after them.", "values": {"host_band_gap_eV": 6.67, "stable_charges": [0, -1], "further_charges_may_be_stable": true, "transition_levels": [{"charges": "0/-1", "above_valence_band_eV": 0.94, "below_conduction_band_eV": 5.73}]}, "structure": {"cell": {"a": 5.939, "c": 4.777}, "sites": [["Mg", "1a", 0, 0, 0], ["Mg", "3f", 0.5, 0, 0.5], ["Si", "2d", "1/3", "2/3", 0.073], ["O", "2d", "1/3", "2/3", 0.735], ["O", "6i", 0.1884, 0.8116, 0.2232]], "relaxed_in": "r²SCAN", "starting_structure": "a calculated one from the Materials Project"}, "ground_state": {"method": "r²SCAN", "program": "our DFT code", "energy_above_hull_meV_per_atom": 66, "magnetic_order": "none"}, "notes_on_the_results": {"notes": ["Charges from +1 to −1 were calculated, in a supercell of 84 atoms whose images lie 9.6 Å apart. There, at one mean-value k-point, away from Γ, VASP relaxed ten defect structures with PBEsol, and then, with r²SCAN, the best at each charge that the defect held. A relaxation stops, often at its first step in the second functional, once it is predicted to gain under 4 meV more in the first or 8 meV in the second, and that gain is counted. One that runs out of steps may have up to 50 meV left. The size correction (after Kumagai and Oba) uses a static permittivity of 6.7 to 7.9 by axis. Of two sites it is on the one that is lowest at a charge of −1, by 0.76 eV in PBEsol. Its other charges were started only there, and on another site its levels may differ.", "VASP then ran HSE06 on two of the defect's structures and on the perfect cell, with the atoms held. Those are the states that were stable in r²SCAN or might become so, and the hybrid hasn't tested any other charge. The valence-band top is the perfect cell's highest level, moved by r²SCAN's step from its k-point to the true top, and the gap of 6.7 eV is HSE06's by our DFT code.", "As the Fermi level rises through the gap, the defect's charge goes from 0 to −1. (0/−1) lies 0.94 eV above the valence-band top and 5.73 eV below the conduction-band bottom. No positive state was found to be stable in the gap (but no starting structure put a second hole into the first one's distortion).", "Counting from the valence-band top, the study from r²SCAN's energies, in the same gap, has (0/−1) at 1.88 eV. That study's energy at a charge of 0 isn't plain r²SCAN's, whose self-interaction tends to spread a carrier. The trapped hole's energy is taken from its orbital, as calculated in the same structure without that carrier.", "At a charge of −1, it has 6 O at 2.05 to 2.16 Å, where Mg had 6 O at 2.05 to 2.09 Å. At a charge of 0, with one unpaired electron and 68% of the atoms' spin on one O, it has 6 O at 1.98 to 2.39 Å, where Mg had 6 O at 2.05 to 2.09 Å.", "With self-interaction taken out, the study in r²SCAN traps a hole 1.88 eV from the valence-band top, at a charge of 0. Methods can differ by half an eV or more on such a carrier, even on one structure.", "HSE06 often makes so wide a gap too narrow, by a few tenths of an eV or, in the widest, by over 2 eV, so levels may lie further from one edge or both than is given, and one just inside the true gap may be missed.", "The remaining notes are on the crystal's structure and ground state.", "The crystal lies 66 meV per atom above another structure of this formula, a measured one (COD 9014297) in space group Pnma."]}, "run_times": {"this_property": ["Our DFT code, r²SCAN single point (14 atoms, 80 k-points): 6 s on 4 vCPUs (AMD EPYC).", "Our DFT code, HSE06 single point (14 atoms, 48 k-points): 13 s on 16 vCPUs (AMD EPYC).", "Our DFT code, r²SCAN single point with band energies (14 atoms, 150 k-points, bands at 4 k-points): 9 s on 4 vCPUs (AMD EPYC).", "Our DFT code, r²SCAN DFPT Γ-point phonons, permittivity and Born charges with their ground state (14 atoms, 80 k-points, further k-points of its own for the field's response): 19 s on 16 vCPUs (AMD EPYC).", "pydefect, finite-size charge corrections, 17 runs: 2 to 4 s each on 4 vCPUs, summing to 55 s.", "Its runs, timed or not, include those on the perfect crystal, and the semilocal search for the defect's structures."]}}